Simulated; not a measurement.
{"step": "SiCl2F2* → SiCl2F* + F*", "face": "HfSi(210)", "about": "Part of a network of reactions for the thermal atomic layer deposition of HfSi on itself. The slab was cut from the crystal at rev-vdW-DF2's lattice (a = 6.878, b = 3.778, c = 5.234 Å), and is 6.0 Å thick, with its lowest 42% of atoms held and Si outermost. In rev-vdW-DF2 it had the lowest surface energy of 39 endings of 9 low-index faces that aren't polar, each in its smallest cell, at chemical potentials midway between those of the film's equilibria with its two neighbouring solids. In rev-vdW-DF2's tests of this slab with Cl, CO and an adatom, a finer k-mesh than the energies' moved an energy of adsorption by up to 0.004 eV (0.2%), a wider cell (where the site was the same) by 0.009 eV (0.5%), and more held layers by 0.07 eV (4.1%), where the percentages are of those energies' mean size.", "method": "Plane-wave PAW DFT in our DFT code. rev-vdW-DF2 made the structures and vibrations, from starts that learned potentials proposed, and r²SCAN+rVV10, optB88-vdW and RPBE are single points on those structures. optB88-vdW is close kin to rev-vdW-DF2, so their agreement shows little, and RPBE has no dispersion, so it binds large fragments too weakly. A star marks what is adsorbed. Each fragment is alone in its cell on a clean face, where a film that grows is crowded and rough. Energies are electronic, with no zero-point energy unless they say so. The slab is Hf24Si24, with its lowest 20 atoms held, in a cell of 1.07 nm² by 25 Å, with a dipole correction. Its k-mesh is 2×2 shifted for structures and 3×3 for energies, which are extrapolated from a Gaussian smearing of 0.2 eV. Each energy had a search for lower electronic states. rev-vdW-DF2's also tested for a magnet, and the other methods have spin only where it found one. Wavenumbers are with the slab held still, so by the reduced mass the stretch of a bond to one of its atoms is too low, by up to about half where that atom is much the lighter. Reactants and products are each at their lowest found, and apart, from runs that aren't among those timed here. For a metal complex that any cycle doses, a whole silane, H2, O2, O3 and N2O, that is only among the forms in which it lands from the gas. Free molecules and solids were relaxed in rev-vdW-DF2 too, in cells and meshes of their own, and each method has one cutoff for them and the slab. Atoms count as bonded within 1.22 times the sum of their covalent radii plus 0.1 Å, and hollows of different stacking aren't told apart.", "search": "The learned potential PET-MAD began 18 scans and 40 guesses with the bonds half made, and refined the lowest. Another learned potential climbed from 32 copies of the lowest tops. DFT tried 2 of the lowest paths, and a lower one may exist. Moves between sites and conformers are taken to be faster than the step. One calculator jumped between all these structures, which is the likely cause of any warning on its trajectory's energy.", "known_errors": ["Against 15 barriers of small molecules on Ru, Rh, Ir and NiAl, derived from measurements (three are those of functionals that match molecular beams, one of them RPBE), the mean absolute error was 0.41 eV (46% of the mean size) in rev-vdW-DF2, 0.50 (55%) in r²SCAN+rVV10, 0.35 (39%) in optB88-vdW and 0.16 (18%) in RPBE. On average rev-vdW-DF2 put the 7 from the gas 0.56 eV (77%) too low, the 5 splittings on the surface 0.29 eV (31%) too low and the 3 recombinations 0.28 eV (22%) too high. In rev-vdW-DF2, 29 differences between them of over 0.2 eV (0.87 on average) were 58% off, and 86% had the right sign. So rev-vdW-DF2 missed our pass mark (0.2 eV and 25%, with differences under 50% off and 85% right in sign). RPBE met it. Trends between faces are barely tested. No measured case had a halogen, a precursor or a large ligand, or was on Mo or a silicide.", "A random 162 steps were searched again on PET-MAD alone, about three times as hard and from another seed. In rev-vdW-DF2 its top was over 0.1 eV lower (about 14% of a typical barrier) in 24, and that much higher in 11. Only 10 of the lower ones were converged saddles that lead to the products, and those were at most 0.5 eV lower.", "As a test of the program alone, VASP made r²SCAN+rVV10 single points on the same structures for 1099 steps of smaller fragments without spin. Its barriers differed from our DFT code's by a mean 0.004 eV (0.6% of their mean size), and by at most 0.03."], "outcome": "The top is a saddle that was converged on DFT's forces, with a negative curvature along its mode. DFT relaxations from its two sides gave the structures before and after it. Those could stop at 0.05 eV/Å, so either may be a shelf and no true minimum. It's the highest point of a path of several stages, not all of which DFT followed. The reactants are still whole on both sides of this saddle, so it only changes how they're bound. A further search went on from there towards the products, and its top lies 0.50 eV lower in rev-vdW-DF2, though that is no converged saddle.", "top_above_the_reactants_eV": {"rev-vdW-DF2": 0.35, "r²SCAN+rVV10": 0.33, "optB88-vdW": 0.35, "RPBE": 0.44, "range": "0.11 eV, 30% of their mean size (0.02 eV without RPBE)"}, "top_above_the_free_molecule_eV": {"rev-vdW-DF2": -0.2, "r²SCAN+rVV10": -0.28, "optB88-vdW": -0.28, "RPBE": 0.6, "range": "0.88 eV, 259% of their mean size (0.08 eV without RPBE)", "signs": "differ, but only by RPBE's"}, "reaction_energy_eV": {"rev-vdW-DF2": -1.72, "r²SCAN+rVV10": -1.54, "optB88-vdW": -1.73, "RPBE": -1.41, "range": "0.32 eV, 20% of their mean size (0.19 eV without RPBE)", "signs": "agree"}, "rates": {"about": "By transition-state theory, at kT/h over the highest in free energy of the top and the two sides, with no tunnelling, diffusion or count of equivalent paths. Where two fragments meet, a constant is per site, and is to be multiplied by both coverages. The adsorbate's atoms vibrate harmonically on a rigid slab, with imaginary modes and those under 50 cm⁻¹ raised to that, which understates the entropy of what is loosely bound.", "°C": [200, 300, 400], "forward": {"rev-vdW-DF2_zero_point_change_to_the_top_eV": -0.03, "rev-vdW-DF2_prefactor_over_the_top_at_300_°C_per_s": "1.1e+12", "log10_rate_constant_per_s": {"rev-vdW-DF2": [8.6, 9.2, 9.6], "r²SCAN+rVV10": [8.8, 9.3, 9.8], "optB88-vdW": [8.6, 9.2, 9.7], "RPBE": [7.6, 8.4, 9.0], "range": [1.2, 0.9, 0.8], "range_without_RPBE": [0.2, 0.1, 0.2]}}, "backward": {"rev-vdW-DF2_zero_point_change_to_the_top_eV": 0.03, "rev-vdW-DF2_prefactor_over_the_top_at_300_°C_per_s": "3.3e+12", "log10_rate_constant_per_s": {"rev-vdW-DF2": [-9.8, -5.9, -3.2], "r²SCAN+rVV10": [-7.7, -4.2, -1.7], "optB88-vdW": [-9.8, -6.0, -3.2], "RPBE": [-7.4, -4.0, -1.5], "range": [2.4, 2.0, 1.7], "range_without_RPBE": [2.1, 1.8, 1.5]}}, "from_the_gas": {"about": "Of an ideal gas that is trapped at every collision, and then either leaves or takes this step, on 15 sites a nm².", "collisions_per_site_and_s_at_10_Pa": [6900.0, 6300.0, 5800.0], "log10_chance_per_collision": {"rev-vdW-DF2": [-2.5, -2.7, -2.8], "r²SCAN+rVV10": [-1.7, -2.0, -2.2], "optB88-vdW": [-1.6, -1.9, -2.1], "RPBE": [-11.0, -9.7, -8.7], "range": [9.4, 7.8, 6.6], "range_without_RPBE": [0.9, 0.8, 0.7]}}}, "in_rev-vdW-DF2": {"apart": {"SiCl2F2*": "Cl to 1 Hf", "F*": "F to 1 Hf", "SiCl2F*": "Si to 1 Hf; Cl to 1 Hf (×2)"}, "along_the_path": {"before": {"eV_against_the_top_on_the_structures_mesh": -0.24, "parting_F1–Si2_Å": 1.61, "bonded": "F to 1 Hf"}, "top": {"eV_against_the_top_on_the_structures_mesh": 0.0, "parting_F1–Si2_Å": 1.67, "bonded": "F to 1 Hf (×2); Si to 1 Hf"}, "after": {"eV_against_the_top_on_the_structures_mesh": -0.39, "parting_F1–Si2_Å": 1.82, "bonded": "F to 1 Hf (×2); Si to 2 Hf"}}, "at_the_top": {"bonds_to_the_slab_Å": {"F1–Hf(s)": [2.32], "Si2–Hf(s)": [3.37], "F3–Hf(s)": [2.6]}, "own_bonds_Å": {"F1–Si2": 1.67, "Si2–F3": 1.63, "Si2–Cl4": 2.05, "Si2–Cl5": 2.03}, "bader_charge_e": -0.31, "bader_charges_e": {"F1": -0.9, "Si2": 2.95, "F3": -0.91, "Cl4": -0.72, "Cl5": -0.73}, "work_function_eV": {"clean": 4.4, "with_it": 4.47}, "d_band_centre_of_the_bonded_atoms_when_clean_eV": 1.42, "largest_move_of_a_slab_atom_Å": 0.06, "wavenumbers_cm-1": "107i 12 47 48 74 134 157 200 213 264 327 439 556 652 808", "structure_Å": "F1 0.00 0.00 1.93; Si2 1.54 -0.36 2.46; F3 2.80 -1.12 1.76; Cl4 0.98 -1.84 3.77; Cl5 2.20 1.24 3.53; Hf(s) -0.21 0.15 -0.38; Hf(s) 2.81 -1.23 -0.83"}}, "notes": ["SiCl2F2* is taken as it lands from the gas, with no full bond from its Si to the slab. A form with one may be much lower, and may be the one in which it lands on another face.", "In RPBE the reactant lies above the free molecule at this structure, so that method's rates here mean little."], "run_times": ["a search for a fragment's poses with the learned potential PET-MAD (53 atoms): 365 s on 16 vCPUs (Intel Xeon).", "a search for a step's saddles with the learned potential PET-MAD, 2 runs (53 atoms): 627 to 851 s each on 16 vCPUs (Intel Xeon).", "rev-vdW-DF2 search for a saddle and its ends in our DFT code, with the learned potential PET-MAD choosing the steps, 2 runs (53 atoms): 944 to 1,295 s each on 16 vCPUs (AMD EPYC, Intel Xeon).", "rev-vdW-DF2 relaxation of a slab in our DFT code (48 atoms): 69 s on 16 vCPUs (Intel Xeon).", "rev-vdW-DF2 single point on a slab in our DFT code, with a search for lower electronic states, 3 runs (48 to 53 atoms): 46 to 400 s each on 16 vCPUs (AMD EPYC, Intel Xeon).", "r²SCAN+rVV10 single point on a slab in our DFT code, with a search for lower electronic states, 2 runs (48 to 53 atoms): 94 to 121 s each on 16 vCPUs (AMD EPYC).", "optB88-vdW single point on a slab in our DFT code, with a search for lower electronic states, 2 runs (48 to 53 atoms): 55 to 130 s each on 16 vCPUs (Intel Xeon).", "RPBE single point on a slab in our DFT code, with a search for lower electronic states, 2 runs (48 to 53 atoms): 33 to 53 s each on 16 vCPUs (AMD EPYC).", "searches for saddles and their ends with a learned potential, and not DFT (53 atoms): 18 s on one shared H100.", "rev-vdW-DF2 force constants of an adsorbate by finite differences in our DFT code (53 atoms): 807 s on 16 vCPUs (Intel Xeon)."]}